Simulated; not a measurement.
{"series": "Responses to fields and strains: AlN with 2 Zn on cation sites and 1 X on cation sites, in a cell of 48 formula units, stress-free", "what_changes": "the element X", "about": "These values are gathered from the members' own records, and the series may have further members that aren't given here. A pair of members is compared in the methods that have both. The methods disagree on it if two put it in opposite orders, each by more than any stated margin, and it's otherwise too close to tell if one is within that margin. Signs are counted likewise. A percentage is null where the mean size is within the margin. Agreement between methods doesn't show that they're right.", "quantities": [{"quantity": "the wurtzite phase's static permittivity along c", "methods_and_checks": ["DFT, for one domain at 0 K, from structures that the learned potential PET-MAD proposed. Each functional has its own relaxations. Against measurements, the static permittivity of stress-free cells in r²SCAN+rVV10 had errors of −35 to +15% (9 values) in AlN and its alloys."], "members": [{"member": "Ta", "r²SCAN+rVV10": 9.68, "r²SCAN": 9.71, "PBEsol": 10.39, "LDA": 10.12, "HSE06": 9.68}, {"member": "V", "r²SCAN+rVV10": 9.93, "r²SCAN": 9.96, "PBEsol": 10.7, "LDA": 10.41, "HSE06": 9.88}], "agreement": {"margin": 0.05, "all methods": {"on_each_member's_sign": {"agree": 2, "disagree": 0}, "on_each_pair's_order": {"agree": 1, "disagree": 0}}, "r²SCAN against r²SCAN+rVV10": {"on_each_member's_sign": {"agree": 2, "disagree": 0}, "on_each_pair's_order": {"agree": 1, "disagree": 0}, "mean_difference": 0.03, "mean_absolute_difference_as_percent_of_the_mean_size": 0.3, "mean_absolute_difference_in_changes_between_members_as_percent_of_their_mean_size": 0.0}, "PBEsol against r²SCAN+rVV10": {"on_each_member's_sign": {"agree": 2, "disagree": 0}, "on_each_pair's_order": {"agree": 1, "disagree": 0}, "mean_difference": 0.74, "mean_absolute_difference_as_percent_of_the_mean_size": 7.5, "mean_absolute_difference_in_changes_between_members_as_percent_of_their_mean_size": 24.0}, "LDA against r²SCAN+rVV10": {"on_each_member's_sign": {"agree": 2, "disagree": 0}, "on_each_pair's_order": {"agree": 1, "disagree": 0}, "mean_difference": 0.46, "mean_absolute_difference_as_percent_of_the_mean_size": 4.7, "mean_absolute_difference_in_changes_between_members_as_percent_of_their_mean_size": 16.0}, "HSE06 against r²SCAN+rVV10": {"on_each_member's_sign": {"agree": 2, "disagree": 0}, "on_each_pair's_order": {"agree": 1, "disagree": 0}, "mean_difference": -0.025, "mean_absolute_difference_as_percent_of_the_mean_size": 0.3, "mean_absolute_difference_in_changes_between_members_as_percent_of_their_mean_size": 20.0}}}, {"quantity": "the wurtzite phase's e33, in C/m²", "methods_and_checks": ["DFT, for one domain at 0 K, from structures that the learned potential PET-MAD proposed. Each functional has its own relaxations. Against measurements, the constants e of stress-free cells in r²SCAN+rVV10 had errors of −13 to +24% (14 values) in AlN and its alloys."], "members": [{"member": "Ta", "r²SCAN+rVV10": 1.56, "r²SCAN": 1.5, "PBEsol": 1.64, "LDA": 1.7, "HSE06": 1.58}, {"member": "V", "r²SCAN+rVV10": 1.5, "r²SCAN": 1.45, "PBEsol": 1.59, "LDA": 1.65, "HSE06": 1.51}], "agreement": {"margin": 0.015, "all methods": {"on_each_member's_sign": {"agree": 2, "disagree": 0}, "on_each_pair's_order": {"agree": 1, "disagree": 0}}, "r²SCAN against r²SCAN+rVV10": {"on_each_member's_sign": {"agree": 2, "disagree": 0}, "on_each_pair's_order": {"agree": 1, "disagree": 0}, "mean_difference": -0.055, "mean_absolute_difference_as_percent_of_the_mean_size": 3.6, "mean_absolute_difference_in_changes_between_members_as_percent_of_their_mean_size": 16.7}, "PBEsol against r²SCAN+rVV10": {"on_each_member's_sign": {"agree": 2, "disagree": 0}, "on_each_pair's_order": {"agree": 1, "disagree": 0}, "mean_difference": 0.085, "mean_absolute_difference_as_percent_of_the_mean_size": 5.6, "mean_absolute_difference_in_changes_between_members_as_percent_of_their_mean_size": 16.7}, "LDA against r²SCAN+rVV10": {"on_each_member's_sign": {"agree": 2, "disagree": 0}, "on_each_pair's_order": {"agree": 1, "disagree": 0}, "mean_difference": 0.145, "mean_absolute_difference_as_percent_of_the_mean_size": 9.5, "mean_absolute_difference_in_changes_between_members_as_percent_of_their_mean_size": 16.7}, "HSE06 against r²SCAN+rVV10": {"on_each_member's_sign": {"agree": 2, "disagree": 0}, "on_each_pair's_order": {"agree": 1, "disagree": 0}, "mean_difference": 0.015, "mean_absolute_difference_as_percent_of_the_mean_size": 1.0, "mean_absolute_difference_in_changes_between_members_as_percent_of_their_mean_size": 16.7}}}, {"quantity": "the wurtzite phase's d33 with its plane clamped, in pm/V", "methods_and_checks": ["DFT, for one domain at 0 K, from structures that the learned potential PET-MAD proposed. Each functional has its own relaxations. Against measurements, the constants d of stress-free cells in r²SCAN+rVV10 had errors of −22 to +28% (9 values) in AlN and its alloys."], "members": [{"member": "Ta", "r²SCAN+rVV10": 4.27, "r²SCAN": 4.13, "PBEsol": 4.88, "LDA": 4.84, "HSE06": 4.38}, {"member": "V", "r²SCAN+rVV10": 4.06, "r²SCAN": 3.94, "PBEsol": 4.68, "LDA": 4.65, "HSE06": 4.12}], "agreement": {"margin": 0.05, "all methods": {"on_each_member's_sign": {"agree": 2, "disagree": 0}, "on_each_pair's_order": {"agree": 1, "disagree": 0}}, "r²SCAN against r²SCAN+rVV10": {"on_each_member's_sign": {"agree": 2, "disagree": 0}, "on_each_pair's_order": {"agree": 1, "disagree": 0}, "mean_difference": -0.13, "mean_absolute_difference_as_percent_of_the_mean_size": 3.1, "mean_absolute_difference_in_changes_between_members_as_percent_of_their_mean_size": 9.5}, "PBEsol against r²SCAN+rVV10": {"on_each_member's_sign": {"agree": 2, "disagree": 0}, "on_each_pair's_order": {"agree": 1, "disagree": 0}, "mean_difference": 0.615, "mean_absolute_difference_as_percent_of_the_mean_size": 14.8, "mean_absolute_difference_in_changes_between_members_as_percent_of_their_mean_size": 4.8}, "LDA against r²SCAN+rVV10": {"on_each_member's_sign": {"agree": 2, "disagree": 0}, "on_each_pair's_order": {"agree": 1, "disagree": 0}, "mean_difference": 0.58, "mean_absolute_difference_as_percent_of_the_mean_size": 13.9, "mean_absolute_difference_in_changes_between_members_as_percent_of_their_mean_size": 9.5}, "HSE06 against r²SCAN+rVV10": {"on_each_member's_sign": {"agree": 2, "disagree": 0}, "on_each_pair's_order": {"agree": 1, "disagree": 0}, "mean_difference": 0.085, "mean_absolute_difference_as_percent_of_the_mean_size": 2.0, "mean_absolute_difference_in_changes_between_members_as_percent_of_their_mean_size": 23.8}}}, {"quantity": "the wurtzite phase's thickness coupling kt², in %", "methods_and_checks": ["DFT, for one domain at 0 K, from structures that the learned potential PET-MAD proposed. Each functional has its own relaxations. Against measurements, the coupling of stress-free cells in r²SCAN+rVV10 had errors of −4 to +94% (7 values) in AlN and its alloys."], "members": [{"member": "Ta", "r²SCAN+rVV10": 7.2, "r²SCAN": 6.7, "PBEsol": 8.0, "LDA": 8.4, "HSE06": 7.5}, {"member": "V", "r²SCAN+rVV10": 6.5, "r²SCAN": 6.1, "PBEsol": 7.3, "LDA": 7.7, "HSE06": 6.6}], "agreement": {"margin": 0.15, "all methods": {"on_each_member's_sign": {"agree": 2, "disagree": 0}, "on_each_pair's_order": {"agree": 1, "disagree": 0}}, "r²SCAN against r²SCAN+rVV10": {"on_each_member's_sign": {"agree": 2, "disagree": 0}, "on_each_pair's_order": {"agree": 1, "disagree": 0}, "mean_difference": -0.45, "mean_absolute_difference_as_percent_of_the_mean_size": 6.6, "mean_absolute_difference_in_changes_between_members_as_percent_of_their_mean_size": 14.3}, "PBEsol against r²SCAN+rVV10": {"on_each_member's_sign": {"agree": 2, "disagree": 0}, "on_each_pair's_order": {"agree": 1, "disagree": 0}, "mean_difference": 0.8, "mean_absolute_difference_as_percent_of_the_mean_size": 11.7, "mean_absolute_difference_in_changes_between_members_as_percent_of_their_mean_size": 0.0}, "LDA against r²SCAN+rVV10": {"on_each_member's_sign": {"agree": 2, "disagree": 0}, "on_each_pair's_order": {"agree": 1, "disagree": 0}, "mean_difference": 1.2, "mean_absolute_difference_as_percent_of_the_mean_size": 17.5, "mean_absolute_difference_in_changes_between_members_as_percent_of_their_mean_size": 0.0}, "HSE06 against r²SCAN+rVV10": {"on_each_member's_sign": {"agree": 2, "disagree": 0}, "on_each_pair's_order": {"agree": 1, "disagree": 0}, "mean_difference": 0.2, "mean_absolute_difference_as_percent_of_the_mean_size": 2.9, "mean_absolute_difference_in_changes_between_members_as_percent_of_their_mean_size": 28.6}}}, {"quantity": "the wurtzite phase's C33, in GPa", "methods_and_checks": ["DFT, for one domain at 0 K, from structures that the learned potential PET-MAD proposed. Each functional has its own relaxations. Against measurements, the stiffness of stress-free cells in r²SCAN+rVV10 had errors of −16 to +14% (19 values) in AlN and its alloys."], "members": [{"member": "Ta", "r²SCAN+rVV10": 364.0, "r²SCAN": 364.0, "PBEsol": 335.0, "LDA": 351.0, "HSE06": 360.0}, {"member": "V", "r²SCAN+rVV10": 369.0, "r²SCAN": 368.0, "PBEsol": 339.0, "LDA": 355.0, "HSE06": 365.0}], "agreement": {"margin": 1.5, "all methods": {"on_each_member's_sign": {"agree": 2, "disagree": 0}, "on_each_pair's_order": {"agree": 1, "disagree": 0}}, "r²SCAN against r²SCAN+rVV10": {"on_each_member's_sign": {"agree": 2, "disagree": 0}, "on_each_pair's_order": {"agree": 1, "disagree": 0}, "mean_difference": -0.5, "mean_absolute_difference_as_percent_of_the_mean_size": 0.1, "mean_absolute_difference_in_changes_between_members_as_percent_of_their_mean_size": 20.0}, "PBEsol against r²SCAN+rVV10": {"on_each_member's_sign": {"agree": 2, "disagree": 0}, "on_each_pair's_order": {"agree": 1, "disagree": 0}, "mean_difference": -29.5, "mean_absolute_difference_as_percent_of_the_mean_size": 8.0, "mean_absolute_difference_in_changes_between_members_as_percent_of_their_mean_size": 20.0}, "LDA against r²SCAN+rVV10": {"on_each_member's_sign": {"agree": 2, "disagree": 0}, "on_each_pair's_order": {"agree": 1, "disagree": 0}, "mean_difference": -13.5, "mean_absolute_difference_as_percent_of_the_mean_size": 3.7, "mean_absolute_difference_in_changes_between_members_as_percent_of_their_mean_size": 20.0}, "HSE06 against r²SCAN+rVV10": {"on_each_member's_sign": {"agree": 2, "disagree": 0}, "on_each_pair's_order": {"agree": 1, "disagree": 0}, "mean_difference": -4.0, "mean_absolute_difference_as_percent_of_the_mean_size": 1.1, "mean_absolute_difference_in_changes_between_members_as_percent_of_their_mean_size": 0.0}}}]}